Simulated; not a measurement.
{"formula": "Nb6CrRu5", "space_group": "Cmmm", "property": "relaxed structure and formation energy", "method": {"name": "r²SCAN", "program": "dft", "known_error": "On alloys and other crystals with few anions or none in our tests, it missed measured formation enthalpies by 0.05 eV per atom and volumes by 1.5% on average. Its competing phases and elements may have used any of our builds. Put on one zero, their energies agreed within 0.13 meV per atom in nine of ten, but about one magnetic run in fifty ended in another state."}, "notes": ["A learned potential took the relaxation's first steps, and DFT finished it. No distortion of lower symmetry was looked for, except any that an order of spins or orbitals brings, so the crystal may be unstable against one.", "The hull is built from a list of measured and predicted phases of these elements, in the same method. Most of those were relaxed by a learned potential and then loosely by DFT, which in a few left the potential's cell as it was.", "In our tests the cohesive energies of 22 transition metals missed by 0.4 eV per atom on average, and a compound carries its elements' errors in proportion.", "The states at the Fermi level are averaged over about 0.1 eV.", "A label such as Nb1 counts that element's sites, in the structure's order.", "The formation energy is relative to bcc Nb, antiferromagnetic bcc Cr and hcp Ru.", "Our list of phases has no other structure of this formula, so none was compared.", "r²SCAN puts the magnetic metals Cr, Fe and Co too low in energy beside many of their compounds, so one that has been made can seem unstable, most of all where that element is among its competing phases. In our tests, the formation energies of CoSb, Co₂P, Zr₂Co, HfCo₂, FeGe, FeSi and Cr₃Si lay about 0.1 to 0.2 eV per atom above measured ones, but those of Pt's alloys with Cr or Fe (CrPt₃, FePt, FePt₃ and Fe₃Pt) lay about as far below."], "structure": {"cell": {"a": 4.437, "b": 13.393, "c": 6.285}, "sites": [["Nb", "4k", 0, 0, 0.2417], ["Nb", "8n", 0, 0.3395, 0.2461], ["Cr", "2b", 0.5, 0, 0], ["Ru", "2c", 0.5, 0, 0.5], ["Ru", "4i", 0, 0.1715, 0], ["Ru", "4j", 0, 0.1713, 0.5]], "relaxed_in": "r²SCAN", "before_relaxation": {"source": "a calculated one from the Alexandria database", "space_group": "Cmmm", "cell": {"a": 4.489, "b": 13.597, "c": 6.255}, "sites": [["Nb", "4k", 0, 0, 0.2425], ["Nb", "8n", 0, 0.3406, 0.2469], ["Cr", "2b", 0.5, 0, 0], ["Ru", "2c", 0.5, 0, 0.5], ["Ru", "4i", 0, 0.1733, 0], ["Ru", "4j", 0, 0.1731, 0.5]]}}, "values": {"formation_energy_eV_per_atom": -0.209, "energy_above_hull_meV_per_atom": 66, "cohesive_energy_eV_per_atom": 6.34, "band_gap_eV": 0.0, "states_at_fermi_level_per_eV_per_atom": 1.02, "unenhanced_sommerfeld_coefficient_mJ_per_K2_per_mol_of_atoms": 2.41, "density_g_per_cm3": 9.91, "volume_Å3_per_atom": 15.56, "magnetic_order": "none", "dimensions_of_bonding": 3, "is_polar": false, "nearest_neighbours_Å": {"Nb–Cr": 2.65, "Nb–Ru": 2.68}, "neighbours": {"Nb1": "2 Cr at 2.69 Å, 6 Ru (4 at 2.75 and 2 at 2.81 Å) and 6 Nb (1 at 3.04, 4 at 3.09 and 1 at 3.25 Å)", "Nb2": "1 Cr at 2.65 Å, 7 Ru at 2.68 to 2.76 Å and 6 Nb (3 at 3.09, 1 at 3.19 and 2 at 3.27 Å)", "Cr": "8 Nb (4 at 2.65 and 4 at 2.69 Å) and 6 Ru (2 at 3.14 and 4 at 3.19 Å)", "Ru1": "8 Nb (4 at 2.68 and 4 at 2.75 Å), 2 Cr at 3.14 Å and 4 Ru at 3.19 Å", "Ru2": "8 Nb (4 at 2.71, 2 at 2.73 and 2 at 2.75 Å) and 4 Ru (2 at 3.06 and 2 at 3.14 Å)", "Ru3": "8 Nb (4 at 2.74, 2 at 2.76 and 2 at 2.81 Å) and 6 Ru (2 at 3.06, 2 at 3.14 and 2 at 3.19 Å)"}, "lowest_mixture_of_other_formulas": [{"formula": "NbRu", "space_group": "Immm", "share_of_atoms": 0.667, "formation_energy_eV_per_atom": -0.309, "structure_is_by_analogy": true}, {"formula": "Nb2Ru", "space_group": "P-3m1", "share_of_atoms": 0.25, "formation_energy_eV_per_atom": -0.275, "structure_is_from": "OQMD"}, {"formula": "Cr", "share_of_atoms": 0.083}], "energy_above_that_mixture_meV_per_atom": 66}, "notes_on_the_results": {"notes": ["No lower state came from starting with parallel or opposed spins. The first, coarse run had moments, which died in the relaxation."]}, "run_times": {"relaxation_and_ground_state": ["The learned potential PET-OMat, first guess at the structure, which DFT may not use (12 atoms): 7 s on 4 vCPUs (Intel Xeon).", "r²SCAN single point, 12 runs (12 atoms): from 19 s (270 k-points, light settings) to 90 s (192 k-points, spin-polarised, light settings) on 4 vCPUs, summing to 8.4 min.", "r²SCAN single point, 21 runs (spin-polarised, light settings): from 10 s to 33 s (both of those: 12 atoms, 270 k-points) on 16 vCPUs, summing to 5.8 min.", "r²SCAN relaxation, 3 runs (12 atoms): from 16 s (480 k-points, 4 steps) to 31 s (192 k-points, spin-polarised, 7 steps) on 16 vCPUs (AMD EPYC), summing to 73 s.", "r²SCAN single point (12 atoms, 192 k-points, spin-polarised, light settings): 97 s on 4 vCPUs (Intel Xeon).", "r²SCAN single point with band energies (12 atoms, 270 k-points, bands at 214 k-points): 19 s on 16 vCPUs (Intel Xeon).", "Together these used 2.6 vCPU-hours."]}}